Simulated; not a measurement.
{"step": "Si• + H₂ → Si–H + H", "site": "a dangling bond on Si, backed by three N", "place": "1.0 Å into the amorphous Si₃N₄ from interface 2, the N face, (000-1), of GaN under Si₃N₄", "stack": "Si₃N₄ on the polar faces of GaN", "series": ["a molecule that passivates one dangling bond and frees an H atom (at H168, a dangling bond on Si, backed by three N) in a stack of Si₃N₄ on the polar faces of GaN, by the molecule", "the step X• + H₂ → X–H + H (X is the site's own atom), at the dangling bonds in a stack of Si₃N₄ on the polar faces of GaN", "X• + H₂ → X–H + H (X is the site's own atom), at the dangling bond that H168 leaves in a stack of Si₃N₄ on the polar faces of Al₀.₂₅Ga₀.₇₅N, and in stacks of the same bonding, by the channel's share of Al"], "model": "The clean cell has 292 atoms and is 11.5 × 11.5 Å in the plane. It repeats 12 Å of GaN and 11 Å of amorphous Si₃N₄, with no vacuum. In the plane the GaN has r²SCAN's lattice constant (a = 3.184 Å). The film is one small network of about 3.0 g/cm³, which stands in for the glass. 10% of its atoms are H, which its band edges and permittivity leave out. Interface 1 has 13 Ga–N bonds to the film. Interface 2 has seven N–Si bonds to the film, with three threefold N atoms left unbonded to it. Both faces' bonding was chosen by counting electrons, to fill every bond and to offset the crystal's polarisation. In r²SCAN the highest filled level, which lies mostly on N in the film, is 0.4 eV over the channel's valence edge. The cell has one twofold N atom, five fourfold N atoms and one fivefold Si atom. The cell is one of 48 networks that were annealed by switching bonds under a model of springs, with 21 H atoms on chosen sorts of site. The learned potential PET-MAD relaxed the lowest, and r²SCAN chose among eight for a low energy, a clean gap, a small field in the channel and a usual density. The cell was aged until 47 anneals and pushes with PET-MAD proposed nothing that r²SCAN put 0.01 eV lower. r²SCAN then relaxed its atoms and its period. A real interface has many local structures, and this is only one.", "method": "Plane-wave PAW DFT in our DFT code, with waves that fade out about a cutoff of 510 eV and end at 561, the one k-point (¼, ¼, ¼) and 0.01 eV of Gaussian smearing. A model of springs sketched routes for this step, with its possible partners and the sides from which they meet. A learned potential followed those, and proposed 3 routes. The meta-GGA r²SCAN took a single point at each one's top, and relaxed the ends of each, with all atoms free in a fixed lattice. It ran a climbing-image nudged elastic band of five inner images on 2 of them, and the one with about the lowest top is given, with a preference for the named bonds and for low ends. The screened hybrid HSE06 then relaxed that route's ends and band again. The values in the double range-separated hybrid HISS and the long-range corrected hybrid LC-ωPBE are single points on HSE06's structures. The values in r²SCAN+rVV10 and the GGA RPBE are single points on r²SCAN's structures. The periodic images of each stage's fitted dipole are removed by this study's own model of layered dielectrics. Every functional's start, top and end were solved with a search for lower electronic states. This is one step at one site of one model, and another mechanism can be lower. The energies have no vibrations, tunnelling or temperature.", "known_errors": "Against 10 measured activation energies of H₂'s reaction with dangling bonds and of the H's loss, with zero-point terms, HSE06 was 0.35 eV off on average (16% of their size). That missed our marks, but beat predicting no change between like cases. The others' mean misses were: HISS 0.36 eV (17%), r²SCAN 0.39 eV (18%). At the Si and Ge of a channel, its barriers counted from H₂ in the gas were on average 0.33 eV too low (21%), and its energies to free an H atom 0.48 eV too high (18%). Some of the measured barriers count from H₂ dissolved in the oxide, which could move that first error by 0.1 eV (6%) either way. Those are all in Si, SiGe, SiC or SiO₂, and no other material's, passivant's or step's energy was checked. In 162 cases drawn at random, a wider search from another seed found a top over 0.1 eV lower in r²SCAN for 11, by up to 1.05 eV (65% of its barrier). In 124 cases, VASP's r²SCAN barrier on the same structures differed by 0.01 eV on average (0.9%). A site alone was relaxed once from the clean stack's structure, with no search for lower forms. ", "notes": ["In r²SCAN another route's end, with the products placed otherwise, lies 0.19 eV under this one's, so the barrier from there is that much higher."], "conventions": "The reaction energy is the end's less the start's. Each is this route's own local minimum, with the reactants or the products side by side, and their lowest form can lie well under it. Atoms keep their numbers in the clean stack, but for added ones and the site's own H, which follow those, and z runs across the layers. Each near atom is given in one periodic image, so a bond may cross the cell's edge. An IAO charge is an atom's charge in our DFT code's intrinsic atomic orbitals.", "bonds_in_HSE06": {"broken": ["H293–H294"], "formed": ["Si167–H293"]}, "barrier_eV": {"HSE06": 0.57, "HISS": 0.57, "LC-ωPBE": 0.59, "r²SCAN": 0.56, "r²SCAN+rVV10": 0.56, "RPBE": 0.63}, "reverse_barrier_eV": {"HSE06": 0.12, "HISS": 0.17, "LC-ωPBE": 0.22, "r²SCAN": 0.13, "r²SCAN+rVV10": 0.14, "RPBE": 0.06}, "reaction_energy_eV": {"HSE06": 0.45, "HISS": 0.4, "LC-ωPBE": 0.38, "r²SCAN": 0.43, "r²SCAN+rVV10": 0.43, "RPBE": 0.57}, "eV over the neutral dangling bond alone and H₂ in the gas": {"start": {"HSE06": 0.19, "HISS": 0.13, "LC-ωPBE": 0.14, "r²SCAN": 0.12, "r²SCAN+rVV10": 0.0, "RPBE": 0.49}, "top": {"HSE06": 0.76, "HISS": 0.7, "LC-ωPBE": 0.73, "r²SCAN": 0.68, "r²SCAN+rVV10": 0.56, "RPBE": 1.12}, "end": {"HSE06": 0.64, "HISS": 0.52, "LC-ωPBE": 0.52, "r²SCAN": 0.55, "r²SCAN+rVV10": 0.42, "RPBE": 1.05}}, "eV over the neutral passivated site alone and a free H atom": {"start": {"HSE06": -0.39, "HISS": -0.36, "LC-ωPBE": -0.34, "r²SCAN": -0.58, "r²SCAN+rVV10": -0.67, "RPBE": -0.37}, "top": {"HSE06": 0.17, "HISS": 0.21, "LC-ωPBE": 0.25, "r²SCAN": -0.02, "r²SCAN+rVV10": -0.11, "RPBE": 0.26}, "end": {"HSE06": 0.06, "HISS": 0.04, "LC-ωPBE": 0.04, "r²SCAN": -0.15, "r²SCAN+rVV10": -0.25, "RPBE": 0.2}}, "reaction_energy_between_the_separated_parts_eV": {"HSE06": 0.58, "HISS": 0.49, "LC-ωPBE": 0.48, "r²SCAN": 0.7, "r²SCAN+rVV10": 0.67, "RPBE": 0.86}, "agreement_of_the_functionals": {"spread_of_the_barrier": "0.07 eV, or 12% of HSE06's barrier", "all_give_the_reaction_energy_one_sign": true}, "paths": {"HSE06": {"distance_along_it_angstrom": [0.0, 0.97, 1.64, 2.52, 3.56, 4.45, 5.51], "uncorrected_energy_eV": [0.0, 0.05, 0.04, 0.04, 0.18, 0.57, 0.45], "lengths_angstrom": {"Si167–H293": [3.22, 3.03, 2.92, 2.99, 2.22, 1.53, 1.48], "H293–H294": [0.75, 0.74, 0.74, 0.75, 0.76, 1.31, 2.35]}}, "r²SCAN": {"distance_along_it_angstrom": [0.0, 0.72, 1.46, 2.14, 2.86, 3.62, 4.22], "uncorrected_energy_eV": [0.0, 0.07, 0.11, 0.23, 0.56, 0.46, 0.43], "lengths_angstrom": {"Si167–H293": [3.22, 2.93, 2.48, 2.12, 1.55, 1.48, 1.47], "H293–H294": [0.75, 0.74, 0.75, 0.77, 1.26, 2.13, 2.4]}}}, "hydrogen's_vibrations_in_r²SCAN": {"moving_atoms_with_all_others_held": ["H293", "H294"], "harmonic_modes_per_cm": {"start": [284, 350, 459, 497, 575, 4318], "top": ["721i", 338, 413, 666, 987, 1648], "end": [265, 358, 459, 784, 934, 2206], "H₂ in the gas": [4437]}, "zero_point_energy_to_add_eV": {"barrier": {"H": -0.151, "D": -0.107}, "top_over_H₂_in_the_gas": {"H": -0.02, "D": -0.02}, "reverse_barrier": {"H": -0.059, "D": -0.042}, "reaction_energy": {"H": -0.092, "D": -0.065}}}, "rates": {"about": "Estimates as (kT/h) exp(−barrier/kT), with any zero-point term above, and with no entropy or tunnelling. They are for atoms that already lie as at that end, so the supply of a reactant isn't in them. A barrier under 0.15 eV has none, nor has a path with no top between its ends, or an end that is held or that lies over a dip. The isotope ratio is from the harmonic partition functions of the modes above. An error of 0.1 eV is a factor of 18 at 125 °C, and of 6 at 400 °C.", "forward at 125 °C": {"log10_per_second": {"HSE06": 7.6, "HISS": 7.6, "LC-ωPBE": 7.4, "r²SCAN": 7.7, "r²SCAN+rVV10": 7.7, "RPBE": 6.9}, "spread_in_decades": 0.8, "rate_over_that_with_D_for_every_moving_H": 4.9}, "forward at 400 °C": {"log10_per_second": {"HSE06": 10.0, "HISS": 10.0, "LC-ωPBE": 9.9, "r²SCAN": 10.1, "r²SCAN+rVV10": 10.1, "RPBE": 9.6}, "spread_in_decades": 0.5, "rate_over_that_with_D_for_every_moving_H": 2.9}, "reverse at 125 °C": {"log10_per_second": {"LC-ωPBE": 10.9}, "rate_over_that_with_D_for_every_moving_H": 2.0}, "reverse at 400 °C": {"log10_per_second": {"LC-ωPBE": 11.9}, "rate_over_that_with_D_for_every_moving_H": 1.7}}, "electrons_in_HSE06": {"gap of GaN, eV": 3.21, "start": {"iao_charges": {"H293": 0.02, "H294": -0.02, "Si167": 1.09}, "hirshfeld_spins": {"Si167": 0.56}, "localised orbitals over the valence edge of GaN": [{"eV": 1.56, "spin": "up", "filling": 1.0, "largest_shares": {"Si167": 0.47, "N8": 0.09, "N248": 0.09, "N259": 0.07}}, {"eV": 4.33, "spin": "down", "filling": 0.0, "largest_shares": {"Si167": 0.34, "N8": 0.06}}]}, "top": {"iao_charges": {"H293": -0.14, "H294": -0.04, "Si167": 1.28}, "hirshfeld_spins": {"H294": 0.51, "Si167": 0.13}, "localised orbitals over the valence edge of GaN": [{"eV": 0.97, "spin": "up", "filling": 1.0, "largest_shares": {"H294": 0.36, "H293": 0.15, "N5": 0.07, "Si167": 0.07}}, {"eV": 4.12, "spin": "down", "filling": 0.0, "largest_shares": {"H294": 0.39, "H293": 0.1, "Si167": 0.08}}]}, "end": {"iao_charges": {"H293": -0.17, "H294": -0.01, "Si167": 1.28}, "hirshfeld_spins": {"H294": 0.69}, "localised orbitals over the valence edge of GaN": [{"eV": 0.69, "spin": "up", "filling": 1.0, "largest_shares": {"N5": 0.45, "H294": 0.21}}, {"eV": 4.58, "spin": "down", "filling": 0.0, "largest_shares": {"H294": 0.27}}]}}, "ends_in_HSE06": {"start": [{"atom": "H293", "bonds_angstrom": {"H294": 0.748}}, {"atom": "H294", "bonds_angstrom": {"H293": 0.748}}, {"atom": "Si167", "bonds_angstrom": {"N259": 1.762, "N8": 1.764, "N248": 1.815}, "bond_angles_degrees": [108.8, 111.0, 113.3]}], "end": [{"atom": "H293", "bonds_angstrom": {"Si167": 1.476}}, {"atom": "H294", "bonds_angstrom": {}}, {"atom": "Si167", "bonds_angstrom": {"H293": 1.476, "N259": 1.753, "N8": 1.753, "N248": 1.802}, "bond_angles_degrees": [103.8, 106.2, 109.4, 111.2, 111.8, 114.1]}]}, "near_atoms_in_HSE06_angstrom": {"start": {"H294": [-0.7, 0.74, 0.1], "H293": [-0.88, 0.1, 0.45], "H163": [0.82, 1.2, 1.47], "N271": [0.69, 1.23, -2.1], "Si227": [0.07, -0.42, -2.53], "Si167": [1.58, -1.97, 0.57], "N288": [-1.65, -0.84, -2.11], "N11": [0.78, 1.16, 2.49], "N273": [1.22, -1.78, -2.15], "Ga23": [0.26, -0.66, 3.0], "N5": [-1.44, -1.15, 2.47], "N259": [0.31, -3.08, 0.06], "H164": [-2.27, 1.94, 1.4], "N256": [-1.06, 3.2, -0.7], "N8": [1.64, -1.93, 2.34], "N175": [-3.52, 0.66, -0.82], "Si195": [0.69, -3.34, -1.59], "N6": [-2.33, 1.94, 2.42], "N248": [3.17, -2.41, -0.19], "Ga21": [-2.72, 0.11, 2.95], "H174": [3.76, 0.6, 1.5], "Si189": [2.91, -2.66, -1.92], "Ga20": [1.19, -3.75, 2.98]}, "top, those over 0.1 Å from the start": {"H294": [0.0, 0.0, 0.0], "H293": [1.15, -0.6, 0.2]}, "end, those over 0.1 Å from the start": {"H294": [-0.94, 0.03, 0.44], "H293": [1.31, -0.58, 0.2]}}, "other_routes_in_r²SCAN": ["Its top lies 0.02 eV over the given one's."], "run_times": ["r²SCAN relaxation in our DFT code (292 atoms): 60 s on 16 vCPUs (AMD EPYC).", "r²SCAN single point with a search for lower states in our DFT code, 5 runs (291 to 293 atoms): 124 to 537 s each on 16 vCPUs (AMD EPYC, Intel Xeon).", "sketches of the reaction's routes from a model of springs: 4 s on 2 vCPUs (AMD EPYC).", "searches for saddles and their ends with a learned potential, and not DFT (293 atoms): 22 s on one shared H100.", "r²SCAN single point in our DFT code, 3 runs (293 atoms): 87 to 264 s each on 16 vCPUs (AMD EPYC, Intel Xeon).", "r²SCAN relaxation of a reaction's end in our DFT code, 7 runs (291 to 293 atoms): 181 to 343 s each on 16 vCPUs (AMD EPYC, Intel Xeon).", "r²SCAN elastic band in our DFT code, 2 runs (293 atoms): 1,715 to 1,805 s each on 32 vCPUs (AMD EPYC, Intel Xeon).", "HSE06 relaxation in our DFT code (292 atoms): 520 s on 16 vCPUs (AMD EPYC).", "HSE06 single point with a search for lower states in our DFT code (292 atoms): 599 s on 32 vCPUs (AMD EPYC).", "HSE06 relaxation of a reaction's end in our DFT code, 3 runs (291 to 293 atoms): 21 to 28 s each on one H200.", "HSE06 elastic band in our DFT code (293 atoms): 260 s on one H200.", "HSE06 single point with a search for lower states in our DFT code, 4 runs (291 to 293 atoms): 38 to 48 s each on one H200.", "HISS single point with a search for lower states in our DFT code, 4 runs (291 to 293 atoms): 49 to 66 s each on one H200.", "HISS single point with a search for lower states in our DFT code (292 atoms): 620 s on 32 vCPUs (AMD EPYC).", "RPBE single point with a search for lower states in our DFT code, 5 runs (291 to 293 atoms): 113 to 186 s each on 16 vCPUs (AMD EPYC).", "r²SCAN+rVV10 single point with a search for lower states in our DFT code, 5 runs (291 to 293 atoms): 159 to 290 s each on 16 vCPUs (AMD EPYC, Intel Xeon).", "LC-ωPBE single point with a search for lower states in our DFT code, 5 runs (291 to 293 atoms): 72 to 86 s each on one H200.", "r²SCAN displacements of hydrogen in our DFT code, 3 runs (293 atoms): 728 to 1,228 s each on 16 vCPUs (Intel Xeon)."]}